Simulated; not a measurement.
{"formula": "HgSc2S4", "space_group": "Fd-3m", "property": "refractive index and optical absorption", "method": {"name": "r²SCAN by independent particles, moved to HSE06's gap, without excitons, local fields, phonons or spin–orbit coupling", "program": "dft", "known_error": "In our tests on 54 crystals with direct gaps over 1.2 eV, it missed the refractive index measured below the gap by 3% on average, while Abbe numbers were about a quarter too high, and absorption near the edge was often only half the measured."}, "notes": ["The onsets share the error of HSE06's gap. In our tests on 150 semiconductors to which it gave 1 to 4 eV, HSE06 missed the measured gap by 0.3 eV on average, and was up to about 1 eV too narrow in ionic ones."], "caution": "Some of these results are doubtful; see the notes after them.", "structure": {"origin_choice": 2, "cell": {"a": 10.793}, "sites": [["Hg", "8a", 0.125, 0.125, 0.125], ["Sc", "16d", 0.5, 0.5, 0.5], ["S", "32e", 0.2609, 0.2609, 0.2609]], "relaxed_in": "r²SCAN", "starting_structure": "a calculated one, made by putting other elements into a structure from the Materials Project or the Crystallography Open Database and relaxing it with the learned potential PET-OMat"}, "values": {"refractive_index_at_long_wavelengths": 2.69, "electronic_permittivity": 7.26, "refractive_index_at_589_nm": 2.83, "abbe_number": null, "onset_of_direct_absorption_at_1_per_μm_eV": 1.15, "onset_above_band_gap_eV": 0.03, "onset_of_direct_absorption_at_10_per_μm_eV": 3.21, "direct_absorption_at_589_nm_per_μm": 3.1, "efficiency_of_an_ideal_solar_cell_0.5_μm_thick_by_direct_absorption_percent": 30.7}, "ground_state": {"method": "r²SCAN", "program": "dft", "energy_above_hull_meV_per_atom": 0, "magnetic_order": "none"}, "notes_on_the_results": {"notes": ["Every transition is moved up by 0.59 eV, which makes the least direct gap 1.13 eV, as in HSE06. That is also its band gap.", "The transition across r²SCAN's least direct gap, at Γ, is allowed: its Kane energy 2|p|²/m is 2.45 eV, as a mean over polarisations. That is summed over the 3 transitions within about 0.03 eV of the lowest.", "Up to 8 eV, the mean ε₂, smoothed by 0.1 eV, has peaks of 1.0 at 1.5 eV, 12 at 4.1 eV and 9.2 at 6.1 eV.", "Light of 589 nm lies above the direct gap, so the index there is the real part of a complex one, which we haven't tested and which can change fast with the wavelength. The index rises by 0.1990 from 656 to 486 nm, for an Abbe number of 9.2, which doesn't count, since the crystal absorbs at or near those wavelengths.", "Sunlight (AM1.5G) offers 43.4 mA/cm² above the band gap of 1.13 eV, of which a film 500 nm thick on a mirror, with no reflection at its front, absorbs 40.0. With only the radiative loss of a perfect absorber with that gap, a film's efficiency would be 30.7%. That is as uncertain as the absorption near the edge.", "The shift exceeds the gap that it corrects, so the strength of the absorption near the edge is uncertain.", "The remaining notes are on the crystal's structure and ground state.", "Without spin–orbit coupling, a narrow gap in r²SCAN of a compound of Sb, Te, Hg or Tl can be too wide as well as too narrow."]}, "run_times": {"this_property": ["HSE06 single point (14 atoms, 4×4×4 k-mesh): 15 s on 16 vCPUs (AMD EPYC).", "r²SCAN single point with independent-particle optics (14 atoms, 5×5×5 k-mesh, 145 bands, k·p interpolation between the k-points): 28 s on 4 vCPUs (Intel Xeon).", "r²SCAN single point with independent-particle optics (14 atoms, 5×5×5 k-mesh, 1 k-point for the optics, 41 empty bands): 10 s on 4 vCPUs (Intel Xeon).", "Together these used 6.5 vCPU-minutes."]}}